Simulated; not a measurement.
{"formula": "Ac2ReO6", "space_group": "P2_1/c", "property": "relaxed structure and formation energy", "method": {"name": "r²SCAN", "program": "dft", "known_error": "On oxides and halides in our tests, it missed measured formation enthalpies by 0.07 eV per atom and volumes by 1% on average."}, "notes": ["A learned potential took the relaxation's first steps, and DFT finished it. No distortion of lower symmetry was looked for, except any that an order of spins or orbitals brings, so the crystal may be unstable against one.", "The values with spin–orbit coupling rest on a further run, with no atom moved and the spins started along c. All the others leave it out.", "The hull is built from a list of measured and predicted phases of these elements, in the same method. Most of those were relaxed by a learned potential and then loosely by DFT, which in a few left the potential's cell as it was.", "In our tests the cohesive energies of 22 transition metals missed by 0.4 eV per atom on average, and a compound carries its elements' errors in proportion.", "A label such as O1 counts that element's sites, in the structure's order.", "The formation energy is relative to fcc Ac, hcp Re and O₂ molecules.", "Our list of phases has no other structure of this formula, so none was compared.", "Actinium has no stable isotope, so this crystal is radioactive.", "Its gap is called direct or indirect in the zone of the magnetic cell, which is twice as large as the crystal's primitive cell and folds its bands.", "The magnetic orders were compared without spin–orbit coupling, which is strong on Re, and can change which is lowest.", "r²SCAN can choose the wrong magnetic order, or give one to a crystal that really has none."], "caution": "Some of these results are doubtful; see the notes after them.", "values": {"formation_energy_eV_per_atom": -2.898, "energy_above_hull_meV_per_atom": 67, "cohesive_energy_eV_per_atom": 6.41, "band_gap_eV": 0.4, "gap_is_direct": false, "least_direct_gap_eV": 0.47, "density_g_per_cm3": 8.44, "volume_Å3_per_atom": 16.1, "magnetic_order": "antiferromagnetic", "kind_of_order_is_decided_in_this_method": false, "net_moment_μB_per_formula_unit": 0.0, "formation_energy_with_spin_orbit_eV_per_atom": -2.889, "band_gap_with_spin_orbit_eV": 0.38, "dimensions_of_bonding": 3, "is_polar": false, "nearest_neighbours_Å": {"Re–O": 1.88, "Ac–O": 2.48}, "neighbours": {"Ac": "8 O at 2.48 to 2.91 Å [1 more O at 3.48 Å]", "Re": "6 O (2 at 1.88, 2 at 1.94 and 2 at 1.95 Å) [ReO₆ octahedron]", "O1": "1 Re at 1.94 Å and 2 Ac at 2.48 and 2.50 Å", "O2": "1 Re at 1.88 Å and 3 Ac (1 at 2.65, 1 at 2.77 and 1 at 2.91 Å)", "O3": "1 Re at 1.95 Å and 3 Ac (1 at 2.50, 1 at 2.62 and 1 at 2.70 Å)"}, "shortest_distances_of_other_pairs_Å": {"Ac–Re": 3.33}, "lowest_mixture_of_other_formulas": [{"formula": "Ac3Re2O10", "space_group": "C2/m", "share_of_atoms": 0.556, "formation_energy_eV_per_atom": -2.866, "structure_is_by_analogy": true}, {"formula": "Ac3ReO8", "space_group": "P2_1/c", "share_of_atoms": 0.444, "formation_energy_eV_per_atom": -3.088, "structure_is_by_analogy": true}], "energy_above_that_mixture_meV_per_atom": 67}, "structure": {"cell": {"a": 5.68, "b": 6.449, "c": 9.288, "beta": 121.58}, "sites": [["Ac", "4e", 0.2816, 0.0897, 0.7501], ["Re", "2a", 0, 0, 0], ["O", "4e", 0.1116, 0.048, 0.2331], ["O", "4e", 0.1901, 0.7458, 0.0629], ["O", "4e", 0.3362, 0.1428, 0.0462]], "relaxed_in": "r²SCAN", "before_relaxation": {"source": "a calculated one from the Open Quantum Materials Database", "space_group": "P2_1/c", "cell": {"a": 5.656, "b": 6.496, "c": 9.122, "beta": 122.2}, "sites": [["Ac", "4e", 0.2853, 0.0896, 0.7448], ["Re", "2a", 0, 0, 0], ["O", "4e", 0.1118, 0.0459, 0.2349], ["O", "4e", 0.1988, 0.737, 0.0649], ["O", "4e", 0.3376, 0.1468, 0.0442]]}}, "notes_on_the_results": {"notes": ["Through its 8 O, Ac shares a face with 1 Re, edges with 4 Ac and 2 Re, and corners with 6 Ac and 1 Re. Through its 6 O, Re shares faces with 2 Ac, edges with 4 Ac, and corners with 2 Ac.", "The magnetic order is undecided, since the lowest states are too close to rank with confidence.", "The gap depends on the order: in r²SCAN and on the same k-points, another state, with a net moment of 1.0 μB per formula unit, has a gap that is 0.18 eV narrower.", "Without a U, the gap in r²SCAN of a compound with moments on an open d shell can be several times too narrow."]}, "run_times": {"relaxation_and_ground_state": ["The learned potential PET-MAD, first guess at the structure, which DFT may not use (18 atoms): 12 s on 4 vCPUs (Intel Xeon).", "r²SCAN single point, 2 runs (18 atoms): 23 s (60 k-points, light settings) and 1.7 min (36 k-points, spin-polarised) on 4 vCPUs (Intel Xeon).", "r²SCAN single point, 18 runs (spin-polarised): from 17 s (18 atoms, 60 k-points, light settings) to 2.0 min (72 atoms, 25 k-points, light settings) on 16 vCPUs (Intel Xeon), summing to 14 min.", "r²SCAN relaxation (18 atoms, 72 k-points, spin-polarised, 9 steps): 3.3 min on 16 vCPUs (Intel Xeon).", "r²SCAN single point with band energies, 3 runs (36 atoms, spin-polarised): from 52 s (24 k-points, bands at 15 k-points) to 2.8 min (72 k-points, bands at 100 k-points) on 16 vCPUs (Intel Xeon), summing to 5.5 min.", "r²SCAN+SOC single point with band energies (36 atoms, 24 k-points, bands at 15 k-points): 21 min on 16 vCPUs (Intel Xeon).", "Together these used 12 vCPU-hours."]}}